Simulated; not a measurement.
{"formula": "SrPb2US6", "space_group": "R3", "property": "refractive index and optical absorption", "method": {"name": "r²SCAN+rVV10 by independent particles, moved to HSE06's gap, without excitons, local fields, phonons or spin–orbit coupling", "program": "dft", "known_error": "In our tests on 54 crystals with direct gaps over 1.2 eV, it missed the refractive index measured below the gap by 3% on average, while Abbe numbers were about a quarter too high, and absorption near the edge was often only half the measured."}, "notes": ["The onsets share the error of HSE06's gap. In our three tests on gaps that end in an empty f level, HSE06 without spin–orbit coupling lay 0 to 1.1 eV above the measured optical gap.", "Coordinates of k are in the reciprocal axes of the conventional cell.", "The remaining notes are on the crystal's structure and ground state.", "The ground state's two gaps alone don't show whether spin–orbit coupling has inverted the bands.", "Without spin–orbit coupling, the gap in r²SCAN+rVV10 of a compound of Pb, Bi or Po can be far wider than the real one, as it is in PbTe and Bi₂Te₃.", "With spin–orbit coupling a gap in r²SCAN+rVV10 is usually too narrow, unless the bands are inverted, so it needn't be nearer the real one than the gap without."], "caution": "Some of these results are doubtful; see the notes after them.", "values": {"refractive_index_at_long_wavelengths": 2.68, "electronic_permittivity": 7.16, "refractive_index_at_589_nm": 3.11, "refractive_index_at_589_nm_by_polarisation": {"across c": 3.14, "along c": 3.04}, "birefringence_at_long_wavelengths": 0.106, "birefringence_at_589_nm": 0.1, "abbe_number": null, "onset_of_direct_absorption_at_1_per_μm_eV": 2.14, "onset_above_band_gap_eV": 0.11, "onset_of_direct_absorption_at_10_per_μm_eV": 2.58, "direct_absorption_at_589_nm_per_μm": 0, "efficiency_of_an_ideal_solar_cell_0.5_μm_thick_by_direct_absorption_percent": 16.8}, "structure": {"cell": {"a": 7.23, "c": 18.391}, "sites": [["Sr", "3a", 0, 0, 0], ["Pb", "3a", 0, 0, 0.2053], ["Pb", "3a", 0, 0, 0.7161], ["U", "3a", 0, 0, 0.5106], ["S", "9b", 0.0037, 0.7241, 0.5982], ["S", "9b", 0.0605, 0.3479, 0.1035]], "relaxed_in": "r²SCAN+rVV10", "starting_structure": "a calculated one from the Alexandria database"}, "ground_state": {"method": "r²SCAN+rVV10", "program": "dft", "energy_above_hull_meV_per_atom": 87, "magnetic_order": "none"}, "notes_on_the_results": {"notes": ["Every transition is moved up by 1.04 eV, which makes the least direct gap 2.13 eV, as in HSE06. The band gap in HSE06 is 2.03 eV, and without phonons nothing is absorbed between the two.", "The transition across r²SCAN+rVV10's least direct gap, at a point near k = (0, 0, 0.45), is forbidden or nearly so: its Kane energy 2|p|²/m is under 0.01 eV. No transition at that point up to 3.0 eV higher has a mean Kane energy of 1 eV.", "Some polarisation reaches 1 per μm at 2.13 eV, and at 2.38 eV all of them do, a spread of 0.25 eV. By axis, it is first reached at 2.38 eV across c and 2.13 eV along c. In between, the strongest absorption falls back to 1.7 per μm, at 2.24 eV.", "Up to 9 eV, the mean ε₂, smoothed by 0.1 eV, has peaks of 7.5 at 3.2 eV and 14 at 5.7 eV.", "The mean index rises by 0.5843 from 656 to 486 nm, for an Abbe number of 3.6, which doesn't count, since the crystal absorbs at or near those wavelengths.", "Sunlight (AM1.5G) offers 13.9 mA/cm² above the band gap of 2.03 eV, of which a film 500 nm thick on a mirror, with no reflection at its front, absorbs 10.6 by direct transitions. With only the radiative loss of a perfect absorber with that gap, a film's efficiency would be 16.8%.", "With an empty 5f shell, the real absorption can begin far under HSE06's gap. UO₃'s begins about 1 eV under it (Wei et al., Chem. Sci. 16, 6744, 2025), and uranyl salts absorb from 2.5 eV (Skrodzki et al., Sci. Rep. 8, 11629, 2018), though our HSE06 gives UO₂F₂ a gap of 5.0 eV. If p, d or f levels of Pb and uranium form a band edge, spin–orbit coupling mixes them, which can brighten a weak or forbidden transition, though not one that parity forbids, and can shrink the spread between polarisations. r²SCAN+rVV10 misplaces the f levels of uranium, so the transitions from or to them are unreliable.", "Spin–orbit coupling, which is left out, narrows the least direct gap by 0.33 eV, and may move the onsets by as much. The absorption at 589 nm could then be much stronger. A solar cell's efficiency could be far from this one."]}, "run_times": {"this_property": ["HSE06 single point with band energies (10 atoms, 4×4×4 k-mesh, bands at 2 k-points): 1.8 min on 16 vCPUs (Intel Xeon).", "r²SCAN+rVV10 single point with independent-particle optics (10 atoms, 4×4×4 k-mesh, 111 bands, k·p interpolation between the k-points): 83 s on 4 vCPUs (Intel Xeon).", "r²SCAN+rVV10 single point with independent-particle optics (10 atoms, 4×4×4 k-mesh, 1 k-point for the optics, 33 empty bands): 94 s on 4 vCPUs (Intel Xeon).", "Together these used 40 vCPU-minutes."]}}